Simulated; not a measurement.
{"formula": "Yb", "space_group": "Fm-3m", "property": "relaxed structure and formation energy", "method": {"name": "r²SCAN", "program": "dft", "known_error": "On elements in our tests, it missed measured volumes by 1.5% on average."}, "notes": ["A learned potential took the relaxation's first steps, and DFT finished it. No distortion of lower symmetry was looked for, except any that an order of spins or orbitals brings, so the crystal may be unstable against one.", "The values with spin–orbit coupling rest on a further run, with no atom moved. All the others leave it out.", "The hull is built from a list of measured and predicted phases of these elements, in the same method. Most of those were relaxed by a learned potential and then loosely by DFT, which in a few left the potential's cell as it was.", "The formation energy is relative to fcc Yb.", "A real form can lie above another if it is made at high pressure or temperature. DFT can also misrank two forms, as r²SCAN puts rutile above anatase, and hcp Co above bcc.", "r²SCAN binds trivalent Yb too weakly, by about 0.6 eV for each Yb atom beyond its usual error, and divalent YbCl₂ by 0.4, in our tests against measurement. It also puts Yb's filled 4f levels too high, which narrows the gap of a compound of divalent Yb or closes it."], "caution": "Some of these results are doubtful; see the notes after them.", "values": {"formation_energy_eV_per_atom": 0.0, "energy_above_hull_meV_per_atom": 24, "cohesive_energy_eV_per_atom": 2.02, "band_gap_eV": 0.0, "states_at_fermi_level_per_eV_per_atom": 0.75, "unenhanced_sommerfeld_coefficient_mJ_per_K2_per_mol_of_atoms": 1.78, "density_g_per_cm3": 8.18, "volume_Å3_per_atom": 35.13, "magnetic_order": "none", "formation_energy_with_spin_orbit_eV_per_atom": 0.0, "band_gap_with_spin_orbit_eV": 0.0, "states_at_fermi_level_with_spin_orbit_per_eV_per_atom": 1.82, "dimensions_of_bonding": 3, "is_polar": false, "nearest_neighbours_Å": {"Yb–Yb": 3.68}, "neighbours": {"Yb": "12 Yb at 3.68 Å [cuboctahedron]"}}, "measured": ["Measured at an unlisted temperature: a = 5.486 Å (Spedding et al., Acta Crystallographica, 1956; COD 9010997). The relaxed volume is 14.9% smaller.", "The measured isotropic shear modulus is 9.9 GPa (quoted by Wikipedia).", "The measured isotropic Young's modulus is 23.9 GPa (quoted by Wikipedia).", "The measured isotropic Poisson's ratio is 0.207 (quoted by Wikipedia).", "The measured longitudinal speed of sound is 1.94 km/s (quoted by Marsh, LASL Shock Hugoniot Data, 1980).", "The measured transverse speed of sound is 1.12 km/s (quoted by Marsh, LASL Shock Hugoniot Data, 1980).", "The measured heat capacity is 26.7 J/(K·mol of atoms), at 298 K (quoted by the CRC Handbook of Chemistry and Physics, 2000).", "The measured standard entropy is 59.9 J/(K·mol of atoms), at 298 K (quoted by the CRC Handbook of Chemistry and Physics, 2000).", "The measured linear thermal expansion is 26.3 × 10⁻⁶/K, at room temperature, on a polycrystal (quoted by Wikipedia).", "The measured resistivity is 25 μΩ cm, at room temperature, on a polycrystal (quoted by Wikipedia).", "The measured work function is 2.6 eV, on a macroscopic sample (quoted by Mittsev and Kuz’min, Physics of the Solid State, 2016).", "Measured: Sommerfeld coefficient 2.89 mJ/(K²·mol of atoms).", "Measured: Sommerfeld coefficient 2.9 mJ/(K²·mol of atoms).", "Measured: band gap 0 eV (a metal, no gap).", "Measured: cohesive energy 1.6 eV per atom (fcc).", "Measured: cohesive energy 152.1 kJ/mol, or 1.576 eV per atom.", "Measured: cohesive energy 38.2 kcal/mol (fcc, 298 K, heat of sublimation).", "Measured: density 6.965 g/cm³ (293 K).", "Measured: density 6.972 g/cm³ (printed as specific gravity).", "Measured: density 6965 kg/m³, or 6.965 g/cm³ (293 K).", "Measured: volume 41.28 Å³/atom (diffraction)."], "structure": {"cell": {"a": 5.199}, "sites": [["Yb", "4a", 0, 0, 0]], "relaxed_in": "r²SCAN", "before_relaxation": {"source": "a measured one from the Crystallography Open Database", "space_group": "Fm-3m", "cell": {"a": 5.486}, "sites": [["Yb", "4a", 0, 0, 0]]}}, "notes_on_the_results": {"notes": ["The states at the Fermi level are averaged over about 0.1 eV. Its bands overlap so little that this average may be what gives it most of them, so they and the Sommerfeld coefficient are only rough.", "Its volume ends 15% smaller than in the measured structure from which it began, which is beyond the usual error.", "The crystal lies 24 meV per atom above another structure of this formula, one from the Materials Project in space group Im-3m. That structure has a formation energy of −0.024 eV per atom and 33.4 Å³ per atom, and is listed with 1 atom in its primitive cell. On its own mesh of k-points, that structure's gap is zero in r²SCAN. The Materials Project or the COD lists a sample in that space group.", "The relaxed crystal is itself among the listed phases, one from the Materials Project, and the Materials Project or the COD lists a sample in its space group.", "This formula's usual form at room temperature is the crystal's own structure, though that isn't the lowest in this calculation.", "No lower state came from starting with parallel spins.", "Any gap is under 0.05 eV, as the valence and conduction bands touch or nearly do. They are at most 0.02 eV apart.", "With spin–orbit coupling any gap is at most 0.04 eV. Spin–orbit coupling's change in the states at the Fermi level is so large that it may come from a sharp peak in the density of states, and is then unreliable."]}, "run_times": {"relaxation_and_ground_state": ["r²SCAN single point, 3 runs (1 atom): from 6 s (6×6×6 k-mesh, spin-polarised) to 21 s (12×12×12 k-mesh, spin-polarised, light settings) on 4 vCPUs (Intel Xeon), summing to 33 s.", "r²SCAN relaxation, 3 runs (1 atom): from 7 s (14×14×14 k-mesh, 2 steps) to 79 s (2,000 k-points, spin-polarised, 9 steps) on 4 vCPUs (Intel Xeon), summing to 97 s.", "r²SCAN single point with band energies (1 atom, 11×11×11 k-mesh, bands at 201 k-points): 3 s on 4 vCPUs (AMD EPYC).", "r²SCAN single point with density of states (1 atom, 16×16×16 k-mesh): 5 s on 4 vCPUs (AMD EPYC).", "r²SCAN+SOC single point with density of states (1 atom, 16×16×16 k-mesh): 22 s on 4 vCPUs (AMD EPYC).", "r²SCAN+SOC single point with band energies, 2 runs (1 atom, 16×16×16 k-mesh): 14 s (bands at 9 k-points) and 24 s (with a search for the band edges over many further k-points) on 4 vCPUs (AMD EPYC).", "Together these used 13 vCPU-minutes."]}}